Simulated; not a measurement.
{"formula": "Pd9Si2", "space_group": "Pnma", "property": "phonon spectrum", "method": {"name": "harmonic phonons by finite displacements in r²SCAN", "program": "The DFT code for the forces and phonopy 4.13 for the interpolation, with our own scripts for the force constants and sums", "known_error": "In our tests on crystals that r²SCAN makes metals without moments, the entropy at 298 K was typically 2% from the measured one and at worst 13% too low (13 crystals), the highest optical frequency at Γ, without any longitudinal shift, typically 4% and at worst 14% (14), and the zone's boundary wasn't tested."}, "notes": ["The force constants are from frozen waves at 8 distinct wavevectors, on a superlattice that is at least 14 Å across. The softest waves were calculated again with more k-points.", "The electrons are smeared by 0.15 eV, which weakens any anomaly that comes from the Fermi surface.", "The sums over the modes are given whether or not the crystal survives to each temperature, and leave out anharmonicity, thermal expansion and the electrons' part.", "The k-points can move a metal's low modes far: in our tests a denser mesh raised one by half in one metal, and made a large imaginary one real in another.", "An instability that the Fermi surface causes between the calculated wavevectors could be missed, as could a weak one to a uniform strain.", "The Debye temperature is that of a Debye spectrum with the same mean frequency, and can lie far from the usual one, which rests on the sound waves.", "The dispersion's lines are in the reciprocal axes of the conventional cell, and run from Γ up to the wave that doubles the primitive cell. A point with * is interpolated, which is least sure for the lowest branches, and can make a real mode imaginary. Only the lowest and the highest modes are listed, and … stands for the rest.", "Wavevectors q are in the reciprocal axes of the conventional cell."], "values": {"has_imaginary_modes": false, "highest_frequency_cm-1": 395, "optical_frequencies_at_gamma_cm-1": [38, 49, 56, 57, 58, 61, 63, 69, 70, 70, 71, 73, 76, 80, 83, 86, 88, 88, 89, 90, 91, 93, 93, 95, 97, 97, 101, 101, 101, 103, 104, 105, 105, 109, 111, 112, 112, 113, 113, 115, 115, 117, 117, 119, 121, 123, 125, 125, 126, 126, 126, 128, 136, 137, 139, 143, 143, 145, 146, 147, 148, 149, 150, 150, 152, 152, 152, 154, 155, 156, 157, 159, 159, 161, 161, 162, 166, 166, 166, 170, 170, 170, 171, 173, 177, 178, 178, 178, 178, 186, 188, 188, 188, 189, 189, 191, 192, 192, 194, 197, 198, 200, 209, 211, 212, 225, 227, 231, 232, 242, 246, 251, 252, 273, 274, 294, 296, 324, 325, 329, 330, 352, 353, 354, 354, 390, 390, 394, 395], "frequencies_at_zone_boundary_cm-1": {"q = (1/2, 0, 0)": [25, 25, 34, 34, 56, 56, 68, 68, 69, 69, 70, 70, 74, 74, 78, 78, 82, 82, 85, 85, 89, 89, 90, 90, 90, 90, 95, 95, 98, 98, 100, 100, 102, 102, 103, 103, 108, 108, 109, 109, 110, 110, 111, 111, 115, 115, 119, 119, 123, 123, 125, 125, 127, 127, 134, 134, 139, 139, 139, 139, 144, 144, 148, 148, 149, 149, 151, 151, 151, 151, 155, 155, 155, 155, 159, 159, 162, 162, 165, 165, 168, 168, 169, 169, 174, 174, 176, 176, 176, 176, 178, 178, 182, 182, 185, 185, 190, 190, 192, 192, 195, 195, 199, 199, 206, 206, 215, 215, 226, 226, 231, 231, 245, 245, 249, 249, 284, 284, 286, 286, 326, 326, 327, 327, 353, 353, 354, 354, 390, 390, 395, 395], "q = (0, 0, 1/2)": [30, 30, 34, 34, 54, 54, 63, 63, 68, 68, 72, 72, 77, 77, 77, 77, 80, 80, 81, 81, 87, 87, 90, 90, 91, 91, 95, 95, 98, 98, 99, 99, 105, 105, 106, 106, 108, 108, 108, 108, 111, 111, 115, 115, 117, 117, 122, 122, 123, 123, 129, 129, 129, 129, 129, 129, 140, 140, 141, 141, 143, 143, 145, 145, 146, 146, 148, 148, 153, 153, 155, 155, 156, 156, 162, 162, 162, 162, 163, 163, 168, 168, 168, 168, 170, 170, 175, 175, 177, 177, 182, 182, 183, 183, 185, 185, 191, 191, 192, 192, 194, 194, 200, 200, 206, 206, 210, 210, 228, 228, 229, 229, 244, 244, 252, 252, 274, 274, 295, 295, 324, 324, 330, 330, 352, 352, 355, 355, 391, 391, 393, 393], "q = (0, 1/2, 0)": [34, 34, 46, 46, 57, 57, 60, 60, 72, 72, 74, 74, 77, 77, 79, 79, 84, 84, 88, 88, 89, 89, 93, 93, 95, 95, 95, 95, 99, 99, 101, 101, 103, 103, 106, 106, 107, 107, 112, 112, 113, 113, 114, 114, 118, 118, 119, 119, 121, 121, 123, 123, 126, 126, 127, 127, 132, 132, 136, 136, 141, 141, 142, 142, 144, 144, 147, 147, 147, 147, 160, 160, 162, 162, 162, 162, 163, 163, 165, 165, 166, 166, 168, 168, 170, 170, 173, 173, 180, 180, 183, 183, 186, 186, 187, 187, 191, 191, 193, 193, 198, 198, 198, 198, 203, 203, 210, 210, 231, 231, 236, 236, 243, 243, 255, 255, 273, 273, 293, 293, 323, 323, 326, 326, 355, 355, 356, 356, 391, 391, 392, 392], "q = (1/2, 0, 1/2)": [39, 39, 48, 48, 59, 59, 60, 60, 63, 63, 72, 72, 75, 75, 79, 79, 80, 80, 84, 84, 87, 87, 88, 88, 97, 97, 98, 98, 100, 100, 100, 100, 102, 102, 104, 104, 108, 108, 112, 112, 114, 114, 114, 114, 117, 117, 119, 119, 120, 120, 122, 122, 130, 130, 132, 132, 134, 134, 138, 138, 143, 143, 143, 143, 146, 146, 148, 148, 154, 154, 155, 155, 156, 156, 162, 162, 162, 162, 165, 165, 167, 167, 168, 168, 170, 170, 174, 174, 175, 175, 177, 177, 186, 186, 188, 188, 193, 193, 195, 195, 196, 196, 197, 197, 209, 209, 210, 210, 229, 229, 229, 229, 246, 246, 249, 249, 284, 284, 287, 287, 327, 327, 327, 327, 353, 353, 354, 354, 392, 392, 393, 393], "q = (0, 1/2, 1/2)": [42, 42, 47, 47, 56, 56, 57, 57, 66, 66, 72, 72, 77, 77, 83, 83, 84, 84, 88, 88, 90, 90, 91, 91, 94, 94, 98, 98, 98, 98, 102, 102, 104, 104, 106, 106, 108, 108, 112, 112, 115, 115, 116, 116, 120, 120, 121, 121, 121, 121, 124, 124, 127, 127, 130, 130, 132, 132, 135, 135, 137, 137, 138, 138, 141, 141, 149, 149, 154, 154, 155, 155, 159, 159, 160, 160, 161, 161, 164, 164, 168, 168, 170, 170, 175, 175, 176, 176, 178, 178, 178, 178, 181, 181, 188, 188, 189, 189, 191, 191, 200, 200, 203, 203, 204, 204, 209, 209, 231, 231, 236, 236, 243, 243, 255, 255, 272, 272, 293, 293, 323, 323, 326, 326, 355, 355, 357, 357, 391, 391, 391, 391], "q = (1/2, 1/2, 0)": [52, 52, 52, 52, 66, 66, 66, 66, 68, 68, 68, 68, 81, 81, 81, 81, 86, 86, 86, 86, 89, 89, 89, 89, 93, 93, 93, 93, 96, 96, 96, 96, 101, 101, 101, 101, 110, 110, 110, 110, 115, 115, 115, 115, 118, 118, 118, 118, 123, 123, 123, 123, 128, 128, 128, 128, 135, 135, 135, 135, 138, 138, 138, 138, 144, 144, 144, 144, 151, 151, 151, 151, 158, 158, 158, 158, 162, 162, 162, 162, 168, 168, 168, 168, 177, 177, 177, 177, 183, 183, 183, 183, 185, 185, 185, 185, 192, 192, 192, 192, 200, 200, 200, 200, 208, 208, 208, 208, 231, 231, 231, 231, 251, 251, 251, 251, 283, 283, 283, 283, 324, 324, 324, 324, 356, 356, 356, 356, 391, 391, 391, 391], "q = (1/2, 1/2, 1/2)": [57, 57, 57, 57, 67, 67, 67, 67, 71, 71, 71, 71, 74, 74, 74, 74, 82, 82, 82, 82, 84, 84, 84, 84, 93, 93, 93, 93, 100, 100, 100, 100, 105, 105, 105, 105, 109, 109, 109, 109, 116, 116, 116, 116, 120, 120, 120, 120, 126, 126, 126, 126, 130, 130, 130, 130, 136, 136, 136, 136, 139, 139, 139, 139, 145, 145, 145, 145, 147, 147, 147, 147, 155, 155, 155, 155, 163, 163, 163, 163, 169, 169, 169, 169, 172, 172, 172, 172, 180, 180, 180, 180, 186, 186, 186, 186, 194, 194, 194, 194, 200, 200, 200, 200, 208, 208, 208, 208, 231, 231, 231, 231, 251, 251, 251, 251, 283, 283, 283, 283, 324, 324, 324, 324, 356, 356, 356, 356, 391, 391, 391, 391]}, "dispersion_cm-1": {"(ζ, 0, 0)": {"ζ = 0": [0, 0, 0, 38, 49, 56, 57, 58, 61, 63, 69, 70, 70, 71, 73, 76, 80, "…", 354, 390, 390, 394, 395], "ζ = 1/4*": [13, 17, 35, 46, 49, 54, 55, 60, 65, 68, 69, 70, 71, 72, 74, "…", 354, 390, 390, 394, 395], "ζ = 1/2": [25, 25, 34, 34, 56, 56, 67, 67, 69, 69, 70, 70, 74, 74, 78, 78, 82, 82, 85, 85, 89, 89, 90, 90, 90, 90, 95, 95, 98, 98, "…", 327, 327, 353, 353, 354, 354, 390, 390, 395, 395]}, "(0, ζ, 0)": {"ζ = 0": [0, 0, 0, 38, 49, 56, 57, 58, 61, 63, 69, 70, 70, 71, 73, 76, 80, "…", 354, 390, 390, 394, 395], "ζ = 1/4*": [16, 23, 49, 50, 51, 52, 56, 62, 65, 65, 70, 72, 75, 77, 77, "…", 356, 390, 390, 393, 394], "ζ = 1/2": [34, 34, 46, 46, 57, 57, 60, 60, 72, 72, 74, 74, 77, 77, 79, 79, 84, 84, 88, 88, 89, 89, 93, 93, 95, 95, 95, 95, 99, 99, "…", 326, 326, 355, 355, 356, 356, 391, 391, 392, 392]}, "(0, 0, ζ)": {"ζ = 0": [0, 0, 0, 38, 49, 56, 57, 58, 61, 63, 69, 70, 70, 71, 73, 76, 80, "…", 354, 390, 390, 394, 395], "ζ = 1/4*": [16, 18, 41, 42, 44, 53, 60, 61, 62, 64, 67, 70, 71, 73, 75, "…", 355, 390, 391, 393, 394], "ζ = 1/2": [30, 30, 34, 34, 54, 54, 63, 63, 68, 68, 72, 72, 77, 77, 77, 77, 80, 80, 81, 81, 87, 87, 90, 90, 91, 91, 95, 95, 98, 98, "…", 330, 330, 352, 352, 355, 355, 391, 391, 393, 393]}}, "density_of_states": {"bin_width_cm-1": 20, "percent_of_modes": [0, 1, 4, 7, 11, 12, 11, 11, 11, 10, 4, 3, 3, 1, 2, 0, 3, 3, 0, 3]}, "mean_frequency_cm-1": 162, "mean_frequency_by_element_cm-1": {"Pd": 137, "Si": 275}, "debye_temperature_of_the_mean_frequency_K": 311, "widest_gap_cm-1": 33, "branch_groups": [{"branches": 108, "range_cm-1": [0, 215], "kinetic_energy_percent": {"Pd": 96}}, {"branches": 8, "range_cm-1": [225, 255], "kinetic_energy_percent": {"Si": 67, "Pd": 33}}, {"branches": 4, "range_cm-1": [272, 296], "kinetic_energy_percent": {"Si": 83, "Pd": 17}}, {"branches": 4, "range_cm-1": [323, 330], "kinetic_energy_percent": {"Si": 86, "Pd": 14}}, {"branches": 4, "range_cm-1": [352, 357], "kinetic_energy_percent": {"Si": 89, "Pd": 11}}, {"branches": 4, "range_cm-1": [390, 395], "kinetic_energy_percent": {"Si": 89, "Pd": 11}}], "zero_point_energy_meV_per_atom": 30.2, "vibrational_free_energy_meV_per_atom": {"50 K": 30, "100 K": 25, "200 K": 5, "298 K": -26, "600 K": -165, "1000 K": -408}, "vibrational_entropy_J_per_K_mol_atoms": {"50 K": 3.9, "100 K": 12.4, "200 K": 25.9, "298 K": 35.0, "600 K": 51.8, "1000 K": 64.4}, "isochoric_heat_capacity_J_per_K_mol_atoms": {"50 K": 8.0, "100 K": 16.4, "200 K": 21.9, "298 K": 23.5, "600 K": 24.6, "1000 K": 24.8}, "isochoric_specific_heat_at_298_K_J_per_g_K": 0.255, "mean_on_site_force_constant_N_per_m": {"Pd": 136, "Si": 139}, "rms_displacement_along_one_axis_at_298_K_Å": {"Pd": 0.083, "Si": 0.093}, "rms_displacement_along_one_axis_at_0_K_Å": {"Pd": 0.037, "Si": 0.052}, "rms_displacement_by_axis_at_298_K_Å": {"Pd": {"a": 0.083, "b": 0.084, "c": 0.084}, "Si": {"a": 0.101, "b": 0.102, "c": 0.075}}}, "structure": {"cell": {"a": 9.073, "b": 7.464, "c": 9.455}, "sites": [["Pd", "4c", 0.0503, 0.25, 0.1641], ["Pd", "4c", 0.0591, 0.25, 0.4694], ["Pd", "4c", 0.3506, 0.25, 0.5679], ["Pd", "8d", 0.1016, 0.566, 0.3191], ["Pd", "8d", 0.1126, 0.0574, 0.9062], ["Pd", "8d", 0.1826, 0.5588, 0.6229], ["Si", "4c", 0.1294, 0.25, 0.7114], ["Si", "4c", 0.2733, 0.25, 0.3217]], "relaxed_in": "r²SCAN", "starting_structure": "a calculated one from the Materials Project"}, "ground_state": {"method": "r²SCAN", "program": "dft", "energy_above_hull_meV_per_atom": 0, "magnetic_order": "none"}, "notes_on_the_results": {"notes": ["The zone's boundary is listed only where a wave doubles the cell. The softest mode there has 96% of its kinetic energy on Pd, and moves the atoms mostly along b. Pd moves furthest."]}, "run_times": {"this_property": ["r²SCAN single point, 184 runs: from 43 s (44 atoms, 64 k-points) to 13 min (88 atoms, 96 k-points) on 16 vCPUs, summing to 11 h.", "phonopy, phonon spectrum and thermal properties from given force constants (44 atoms): 3 s on 4 vCPUs (AMD EPYC).", "phonopy, phonon density of states from given force constants (44 atoms): 2 s on 4 vCPUs (AMD EPYC).", "phonopy, phonon dispersion from given force constants (44 atoms): 2 s on 4 vCPUs (AMD EPYC).", "Together these used 179 vCPU-hours."]}}